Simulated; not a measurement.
{"capacitor": "A film of polar (Pca2₁) Hf₀.₅Zr₀.₅O₂ (001), 8 cation planes thick, at the polar bulk's lattice, on Ti-ended TiN(111) and under O-ended RuO₂(100)", "model": "It's a periodic stack at 0 K, which starts as one domain with abrupt, coherent interfaces, though the search may move their outermost anions. The two electrodes' slabs touch across the cell's boundary, which shorts the capacitor. The cell's area is 79.2 Å², each plane has 6 of the film's cations, and the electrodes are strained onto it. The alloy is one ordered arrangement, with the same composition in every layer, so its gap can differ from a random alloy's. Unless a change is named, the film starts stoichiometric, with each face ending in half of a plane of O, one for each outermost cation. Polarisation is counted from the cubic fluorite's, with every O kept between its two planes of cations.", "method": "Plane-wave PAW DFT in VASP 6.6.1 at 520 eV, with 2 irreducible k-points, Gaussian smearing of 0.15 eV and no spin. For each face the learned potential PET-MAD proposed structures, from a basin-hopping search of the registry and the outermost atoms' places, at one orientation of the electrode. Where it found several low ones, they were ranked by three DFT steps each, in a film of 6 cation planes whose middle was held as in the bulk. PET-MAD alone chose the two electrodes' registry on each other. The whole stack's atoms and its third cell vector were then relaxed in r²SCAN+rVV10, with PET-MAD proposing the steps. Every other method is a single point on that structure. A barrier is the distance from the Fermi level to the film's band edge, extrapolated to its outermost cations along the straight line of the electrostatic potential at its middle's atoms, whose slope is the field. In a polar (001) fluorite that line is fitted with a tail from each face, which falls to 31% a plane, so its field is the one that the middle would have without the faces' distortions. r²SCAN+rVV10's edges are those of a crystal that repeats the film's middle, on a Γ-centred mesh and without spin–orbit coupling. Each other method's edges are those, moved by its difference from r²SCAN+rVV10 in the bulk. r²SCAN+rVV10, PBEsol, LDA and RPBE, whose gaps are too small, are each self-consistent in the whole stack, as is TASK, whose gap is wider. The values with HSE06's edges keep r²SCAN+rVV10's potential and Fermi level in the stack. The polarisation is the Berry phase of the crystal that repeats the middle, and the displacement field adds the electrons' response to the film's field, by PBEsol's optical permittivity. A layer's offset is null where it lacks a fifth or more of the bulk's anions. A contact is a pair within 1.2 times the sum of its covalent radii, and isn't a bond where anions lie between two metals.", "known_errors": "These ideal interfaces miss our marks against measured ones, which are rough, oxidised and full of defects. Our 52 barriers with HSE06's edges are a mean of 0.6 eV (28%) off, counting three that we couldn't calculate as wholly wrong, and their changes between electrodes 0.47 eV (94%), with 71% of signs right. In GaN the Fermi level always came out too near the valence band, by up to 1.2 eV. In our own tests, HSE06 in the whole stack differed from its edges alone by a mean of 0.15 eV, and by up to 0.7 (25%). An electrode twice as thick moved two stacks' barriers by up to 0.07 eV (3%), and Quantum ESPRESSO matched VASP's PBEsol barriers to a mean of 0.01 eV (under 1%). The barriers' changes on switching also miss our mark. Eight are a mean of 0.7 eV (130%) from measured ones, which is worse than guessing no change. SrRuO₃'s screening length on BaTiO₃ is 2.1 and 3.4 times two measured ones. An electrode twice as thick moved two stacks' changes by 0.05 eV (14 and 10%). Faces of nearly the same energy can have very different barriers, and the search can miss a lower one. Between HfO₂, Hf₀.₅Zr₀.₅O₂ and ZrO₂ on one electrode, beyond the usual shift between those films, 30% of the barriers differed by over 0.25 eV (14% of their mean), and the worst by 2.5 eV, which can reverse the change on switching. So such a difference may come from the face that was found, and not from the film or electrode.", "numerical_checks": {"polarised_upwards": "The relaxation took 11 DFT points, and left a largest force of 0.024 eV/Å. With the faces' tails fitted, r²SCAN+rVV10's voltage across the film, as the top's barrier less the bottom's, is 0.73 V, where a plain line gives 0.75. A single point with spin gave no converged result. A finer k-mesh moves PBEsol's barriers by up to 0.038 eV (0.9% of its gap), and the voltage across the film from 0.587 to 0.628 V (by 7%).", "polarised_downwards": "The relaxation took 50 DFT points, and left a largest force of 0.036 eV/Å. With the faces' tails fitted, r²SCAN+rVV10's voltage across the film, as the top's barrier less the bottom's, is 0.84 V, where a plain line gives 0.88. A single point with spin ended with moments of up to 0.95 µB, on Ru, and an energy 0.412 eV a cell lower. A finer k-mesh moves PBEsol's barriers by up to 0.008 eV (0.2% of its gap), and the voltage across the film from 0.696 to 0.711 V (by 2%). Spin moves r²SCAN+rVV10's barriers by up to 0.066 eV (1.4% of its gap), and the voltage across the film from 0.839 to 0.800 V (by 5%)."}, "doubts": ["Some of these results are doubtful; see the notes after them."], "the_film's_bulk": {"lattice": "stress-free", "atoms_in_its_cell": 12, "that_cell's_r²SCAN+rVV10_edges_A": [5.245, 5.035, 5.057], "angles_deg": [90.0, 90.0, 90.0], "gaps_eV": {"r²SCAN+rVV10": 4.59, "PBEsol": 4.03, "LDA": 3.97, "RPBE": 4.14, "TASK": 5.33, "HSE06": 5.75}, "the_polar_phase's_r²SCAN+rVV10_polarisation_across_the_film_uC_per_cm2": 54.7, "its_PBEsol_optical_permittivity": 5.22}, "the_bottom_electrode": {"crystal": "rock-salt TiN", "face": "Ti-ended TiN(111)", "r²SCAN+rVV10_bulk_a_b_c_A": [4.222, 4.222, 4.222], "principal_strains_to_fit_the_film_percent": [1.4, 1.2], "atomic_planes": 7, "atoms_in_its_first_plane": {"Ti": 10}}, "the_top_electrode": {"crystal": "rutile RuO₂", "face": "O-ended RuO₂(100)", "r²SCAN+rVV10_bulk_a_b_c_A": [4.474, 4.474, 3.113], "principal_strains_to_fit_the_film_percent": [-1.3, -4.0], "atomic_planes": 15, "atoms_in_its_first_plane": {"O": 6}}, "polarised_upwards": {"outcome": "It stays polar, with 111% of the bulk's polarisation across its middle.", "between_the_outermost_cation_planes_A": 17.62, "barriers_at_the_bottom_and_top_eV": {"HSE06's edges on r²SCAN+rVV10's line-up": {"for_electrons": [1.44, 2.17], "for_holes": [4.33, 3.61]}, "r²SCAN+rVV10": {"for_electrons": [1.02, 1.74], "for_holes": [3.6, 2.87]}, "PBEsol": {"for_electrons": [0.87, 1.46], "for_holes": [3.17, 2.59]}, "LDA": {"for_electrons": [0.79, 1.4], "for_holes": [3.2, 2.6]}, "RPBE": {"for_electrons": [0.88, 1.55], "for_holes": [3.28, 2.61]}, "TASK": {"for_electrons": [1.27, 2.13], "for_holes": [4.07, 3.21]}, "PBEsol_on_a_finer_k-mesh": {"for_electrons": [0.83, 1.46], "for_holes": [3.21, 2.58]}}, "upward_field_in_the_film_MV_per_cm": {"r²SCAN+rVV10": 4.1, "PBEsol": 3.3, "LDA": 3.4, "RPBE": 3.8, "TASK": 4.9}, "r²SCAN+rVV10_in_the_middle": {"upward_polarisation_of_its_structure_at_no_field_uC_per_cm2": 61.0, "upward_displacement_field_uC_per_cm2": 62.9, "strain_across_the_film_percent": -0.2}, "r²SCAN+rVV10_cation_planes_from_the_bottom": {"height_A": [0.0, 2.49, 5.02, 7.54, 10.06, 12.59, 15.13, 17.62], "cations'_offset_above_their_layer's_anions_A": [null, 0.3, 0.31, 0.32, 0.32, 0.31, 0.3, null], "that_offset_in_the_bulk_A": [0.29, 0.29, 0.29, 0.29, 0.29, 0.29, 0.29, 0.29], "states_at_the_Fermi_level_per_eV_and_cation": [0.19, 0.0085, 0.00092, 7.4e-05, 1.6e-05, 0.00014, 0.0019, 0.036], "cations'_mean_Bader_charge_e": [2.23, 2.66, 2.67, 2.67, 2.67, 2.66, 2.66, 2.6]}, "r²SCAN+rVV10_interfaces": {"bottom": {"outermost_cations_to_the_electrode's_first_plane_A": 2.79, "that_plane's_buckling_A": 0.15, "outermost_non-metals'_heights_beyond_those_cations_A": {"O": [1.42, 1.47, 1.51, 1.53, 1.69, 1.7]}, "contacts_from_the_film_to_the_electrode": [{"pair": "O–Ti", "per_nm2": 22.7, "shortest_and_mean_A": [2.07, 2.15]}, {"pair": "Zr–Ti", "per_nm2": 12.6, "shortest_and_mean_A": [2.93, 3.43]}, {"pair": "Hf–Ti", "per_nm2": 13.9, "shortest_and_mean_A": [2.95, 3.47]}], "Bader_charge_of_the_electrode's_nearer_half_e_per_nm2": 6.23, "outermost_non-metals'_mean_Bader_charges_e": {"O": -1.4}, "search": "PET-MAD relaxed 192 structures, and DFT tried 4. In J/m² over the chosen one they had 0.05, 0.00, 0.08, 0.08 in r²SCAN+rVV10, roughly, and -0.01, 0.00, 0.02, 0.09 on PET-MAD."}, "top": {"outermost_cations_to_the_electrode's_first_plane_A": 1.4, "that_plane's_buckling_A": 0.57, "outermost_non-metals'_heights_beyond_those_cations_A": {"O": [0.64, 0.67, 0.74, 0.97, 0.98, 1.19]}, "contacts_from_the_film_to_the_electrode": [{"pair": "O–Ru", "per_nm2": 7.6, "shortest_and_mean_A": [1.89, 2.05]}, {"pair": "Zr–O", "per_nm2": 6.3, "shortest_and_mean_A": [1.98, 2.1]}, {"pair": "Hf–O", "per_nm2": 5.0, "shortest_and_mean_A": [2.0, 2.07]}, {"pair": "Hf–Ru", "per_nm2": 7.6, "shortest_and_mean_A": [2.68, 3.31]}, {"pair": "Zr–Ru", "per_nm2": 7.6, "shortest_and_mean_A": [2.87, 3.18]}], "the_film_is_reconstructed_here": "Its atoms under the outermost cations lie up to 0.6 Å from the bulk's sites.", "Bader_charge_of_the_electrode's_nearer_half_e_per_nm2": -2.98, "outermost_non-metals'_mean_Bader_charges_e": {"O": -1.17}, "search": "PET-MAD relaxed 192 structures, and DFT tried 4. In J/m² over the chosen one they had 0.00, 0.00, 0.06, 0.03 in r²SCAN+rVV10, roughly, and 0.00, 0.00, 0.05, 0.08 on PET-MAD."}}, "r²SCAN+rVV10_structure": {"formula": "O156Hf24Zr24Ru30Ti40N30", "cell_A": [[5.245, 0.0, 0.0], [0.005, 15.105, 0.0], [1.823, 5.413, 41.673]], "only_these_atoms_are_printed": "those from 0.7 Å inside the outermost cations' planes to 3.7 Å outside", "atoms_x_y_z_A": "Ti 3.41 11.92 -2.88; Ti 0.82 10.39 -2.87; Ti 0.75 13.44 -2.84; Ti 0.79 4.42 -2.80; Ti 3.33 8.92 -2.77; Ti 3.44 2.80 -2.77; Ti 3.27 14.92 -2.77; Ti 0.69 1.36 -2.75; Ti 3.39 5.89 -2.74; Ti 0.77 7.39 -2.73; O 4.33 10.47 -1.70; O 1.70 11.94 -1.69; O 4.25 1.21 -1.53; O 1.46 14.86 -1.51; O 4.13 13.46 -1.47; O 1.45 8.97 -1.42; Hf 5.11 14.92 -0.05; Zr 2.53 7.46 -0.03; Zr 2.56 2.37 -0.01; Hf 5.18 4.87 -0.01; Hf 5.21 9.83 0.04; Zr 2.58 12.48 0.08; O 3.47 5.81 0.64; O 0.82 1.41 0.70; Hf 0.03 7.46 17.41; Zr 2.43 5.00 17.49; Hf 0.04 12.13 17.54; Zr 2.70 9.63 17.72; Hf 0.32 2.47 17.78; Zr 2.69 14.91 17.78; O 4.07 1.10 18.25; O 0.62 5.79 18.28; O 1.74 11.24 18.36; O 2.03 3.36 18.59; O 3.81 8.20 18.60; O 4.32 10.76 18.72; O 0.13 13.53 18.81; O 1.27 0.89 18.83; O 1.17 8.42 18.85; O 2.84 13.52 19.18; O 3.00 5.84 19.21; O 4.64 3.41 19.29; Ru 2.95 11.71 20.06; Ru 1.32 6.62 20.09; Ru 4.78 9.15 20.09; Ru 1.24 14.25 20.16; Ru 4.79 1.59 20.18; Ru 3.03 4.08 20.20; O 3.15 9.90 20.88; O 4.97 7.40 20.93; O 1.42 4.88 20.97; O 1.44 12.49 20.99; O 4.90 14.96 21.00; O 3.20 2.32 21.00"}}, "polarised_downwards": {"outcome": "Its polarisation reversed.", "between_the_outermost_cation_planes_A": 17.65, "barriers_at_the_bottom_and_top_eV": {"HSE06's edges on r²SCAN+rVV10's line-up": {"for_electrons": [1.33, 2.17], "for_holes": [4.44, 3.6]}, "r²SCAN+rVV10": {"for_electrons": [0.91, 1.75], "for_holes": [3.7, 2.86]}, "PBEsol": {"for_electrons": [0.74, 1.43], "for_holes": [3.3, 2.61]}, "LDA": {"for_electrons": [0.7, 1.38], "for_holes": [3.29, 2.61]}, "RPBE": {"for_electrons": [0.78, 1.53], "for_holes": [3.37, 2.63]}, "TASK": {"for_electrons": [1.16, 2.14], "for_holes": [4.18, 3.21]}, "PBEsol_on_a_finer_k-mesh": {"for_electrons": [0.73, 1.44], "for_holes": [3.31, 2.6]}, "r²SCAN+rVV10_with_spin": {"for_electrons": [0.88, 1.68], "for_holes": [3.73, 2.93]}}, "upward_field_in_the_film_MV_per_cm": {"r²SCAN+rVV10": 4.8, "PBEsol": 3.9, "LDA": 3.8, "RPBE": 4.2, "TASK": 5.5}, "r²SCAN+rVV10_in_the_middle": {"upward_polarisation_of_its_structure_at_no_field_uC_per_cm2": 60.9, "upward_displacement_field_uC_per_cm2": 63.1, "strain_across_the_film_percent": -0.2}, "r²SCAN+rVV10_cation_planes_from_the_bottom": {"height_A": [0.0, 2.49, 5.02, 7.54, 10.06, 12.59, 15.13, 17.65], "cations'_offset_above_their_layer's_anions_A": [null, 0.3, 0.31, 0.32, 0.32, 0.31, 0.31, null], "that_offset_in_the_bulk_A": [-0.29, -0.29, -0.29, -0.29, -0.29, -0.29, -0.29, -0.29], "states_at_the_Fermi_level_per_eV_and_cation": [0.23, 0.0085, 0.0013, 0.00012, 2e-05, 0.00015, 0.0017, 0.036], "nearest_phase_of_each_pair_of_neighbouring_layers": ["polar upwards", "polar upwards", "polar upwards", "polar upwards", "polar upwards", "polar upwards", "polar upwards"], "cations'_mean_Bader_charge_e": [2.25, 2.67, 2.67, 2.67, 2.67, 2.66, 2.66, 2.6]}, "r²SCAN+rVV10_interfaces": {"bottom": {"outermost_cations_to_the_electrode's_first_plane_A": 2.79, "that_plane's_buckling_A": 0.19, "outermost_non-metals'_heights_beyond_those_cations_A": {"O": [1.43, 1.46, 1.5, 1.53, 1.66, 1.71]}, "contacts_from_the_film_to_the_electrode": [{"pair": "O–Ti", "per_nm2": 22.7, "shortest_and_mean_A": [2.08, 2.15]}, {"pair": "Hf–Ti", "per_nm2": 12.6, "shortest_and_mean_A": [2.93, 3.42]}, {"pair": "Zr–Ti", "per_nm2": 13.9, "shortest_and_mean_A": [2.95, 3.48]}], "the_film_is_reconstructed_here": "Its atoms under the outermost cations lie up to 1.1 Å from the bulk's sites.", "Bader_charge_of_the_electrode's_nearer_half_e_per_nm2": 6.12, "outermost_non-metals'_mean_Bader_charges_e": {"O": -1.4}, "search": "PET-MAD relaxed 192 structures, and DFT tried 4. In J/m² over the chosen one they had 0.00, 0.08, 0.08, 0.11 in r²SCAN+rVV10, roughly, and 0.00, 0.01, 0.04, 0.08 on PET-MAD."}, "top": {"outermost_cations_to_the_electrode's_first_plane_A": 1.35, "that_plane's_buckling_A": 0.61, "outermost_non-metals'_heights_beyond_those_cations_A": {"O": [0.74, 0.74, 0.77, 0.8, 0.96, 1.18]}, "contacts_from_the_film_to_the_electrode": [{"pair": "O–Ru", "per_nm2": 7.6, "shortest_and_mean_A": [1.97, 2.09]}, {"pair": "Zr–O", "per_nm2": 5.0, "shortest_and_mean_A": [2.02, 2.14]}, {"pair": "Hf–O", "per_nm2": 6.3, "shortest_and_mean_A": [2.02, 2.13]}, {"pair": "Hf–Ru", "per_nm2": 8.8, "shortest_and_mean_A": [2.78, 3.32]}, {"pair": "Zr–Ru", "per_nm2": 7.6, "shortest_and_mean_A": [2.89, 3.23]}], "the_film_is_reconstructed_here": "Its atoms under the outermost cations lie up to 1.2 Å from the bulk's sites.", "Bader_charge_of_the_electrode's_nearer_half_e_per_nm2": -3.04, "outermost_non-metals'_mean_Bader_charges_e": {"O": -1.18}, "search": "PET-MAD relaxed 192 structures, and DFT tried 4. In J/m² over the chosen one they had 0.00, 0.00, 0.01, 0.05 in r²SCAN+rVV10, roughly, and 0.00, 0.00, 0.00, 0.14 on PET-MAD."}}, "r²SCAN+rVV10_structure": {"formula": "O156Hf24Zr24Ti40N30Ru30", "cell_A": [[5.245, 0.0, 0.0], [0.005, 15.105, 0.0], [-0.856, 5.666, 41.694]], "only_these_atoms_are_printed": "those from 0.7 Å inside the outermost cations' planes to 3.7 Å outside", "atoms_x_y_z_A": "Ti 3.22 0.35 -2.89; Ti 0.56 1.92 -2.87; Ti 0.50 14.02 -2.84; Ti 3.13 3.38 -2.82; Ti 3.16 9.46 -2.80; Ti 0.54 7.97 -2.79; Ti 0.55 11.01 -2.74; Ti 3.17 6.40 -2.73; Ti 3.05 12.46 -2.72; Ti 0.43 4.93 -2.70; O 1.49 0.38 -1.71; O 4.11 1.89 -1.66; O 1.28 12.60 -1.53; O 3.92 4.78 -1.50; O 3.94 14.02 -1.46; O 1.27 3.39 -1.43; Hf 5.00 12.66 -0.05; Zr 2.35 4.98 -0.04; Zr 2.39 10.06 -0.01; Hf 5.01 7.59 0.01; Hf 5.05 2.60 0.04; Zr 2.46 15.08 0.06; O 3.31 11.73 0.65; O 3.29 6.62 0.66; O 0.65 5.94 0.69; Hf 5.12 5.05 17.47; Zr 2.23 2.63 17.50; Zr 2.88 12.56 17.71; Zr 2.56 7.56 17.72; Hf 0.10 15.01 17.74; Hf 0.12 9.88 17.76; O 1.84 0.95 18.39; O 3.68 6.05 18.40; O 4.62 11.59 18.43; O 0.46 3.44 18.45; O 3.53 14.12 18.61; O 1.94 11.06 18.70; O 1.05 6.13 18.77; O 1.35 8.69 18.83; O 4.04 8.65 18.89; O 4.55 1.23 19.16; O 2.90 3.49 19.21; O 0.69 13.87 19.31; Ru 4.57 6.93 20.06; Ru 1.21 4.35 20.10; Ru 0.74 12.04 20.13; Ru 2.59 9.51 20.14; Ru 2.93 1.73 20.16; Ru 4.36 14.68 20.31; O 4.82 5.17 20.87; O 2.95 7.72 20.92; O 1.00 10.26 20.97; O 1.32 2.60 21.00; O 4.49 12.84 21.08; O 2.72 0.06 21.16"}}, "notes_on_the_results": {"doubts": ["With the film polarised upwards, the bottom electrode's plane 7, counted from the film, rearranged, with atoms 0.5 Å (rms) from its crystal's sites.", "With the film polarised upwards, the top electrode's planes 14 and 15, counted from the film, rearranged, with atoms up to 0.9 Å (rms) from its crystal's sites.", "With the film polarised downwards, it didn't keep its starting state throughout. Its polarisation reversed.", "With the film polarised downwards, the bottom electrode's plane 7, counted from the film, rearranged, with atoms 0.5 Å (rms) from its crystal's sites.", "With the film polarised downwards, the top electrode's planes 1, 14 and 15, counted from the film, rearranged, with atoms up to 0.9 Å (rms) from its crystal's sites."]}, "run_times": ["r²SCAN+rVV10 relaxation of the film's bulk crystal in VASP (12 atoms): 974 s on 32 vCPUs (AMD EPYC).", "r²SCAN+rVV10, PBEsol, LDA, RPBE, TASK band edges of the film's bulk crystal in VASP (12 atoms): 110 s on 32 vCPUs (AMD EPYC).", "HSE06 band edges of the film's bulk crystal in VASP (12 atoms): 2,856 s on 32 vCPUs (AMD EPYC).", "r²SCAN+rVV10 Berry phases and PBEsol optical permittivity of the film's bulk crystal in VASP (12 atoms): 1,084 s on 32 vCPUs (AMD EPYC).", "r²SCAN+rVV10 relaxation of an electrode's bulk crystal in VASP, 2 runs (6 to 8 atoms): 665 to 752 s each on 16 vCPUs (AMD EPYC).", "search for an interface's structure with the learned potential PET-MAD, 4 runs (142 to 162 atoms): 795 to 1,305 s each on 32 vCPUs (AMD EPYC).", "first relaxation of a capacitor with the learned potential PET-MAD, 16 runs (178 to 304 atoms): 19 to 71 s each on 8 vCPUs (AMD EPYC, Intel Xeon).", "r²SCAN+rVV10 relaxation of a capacitor in VASP, with steps from PET-MAD, 23 runs (178 to 304 atoms): 2,945 to 22,687 s each on 32 vCPUs (AMD EPYC, Intel Xeon).", "search for the contact between two electrodes with the learned potential PET-MAD (160 atoms): 228 s on 32 vCPUs (AMD EPYC).", "r²SCAN+rVV10 single point of a capacitor in VASP, with Bader charges by critic2, 2 runs (304 atoms): 5,309 to 14,319 s each on 32 vCPUs (AMD EPYC).", "PBEsol, LDA, RPBE single points of a capacitor in VASP, 2 runs (304 atoms): 5,181 to 6,808 s each on 32 vCPUs (AMD EPYC, Intel Xeon).", "PBEsol single point of a capacitor in VASP, 2 runs (304 atoms): 5,283 to 5,730 s each on 32 vCPUs (Intel Xeon).", "r²SCAN+rVV10 single point of a capacitor with spin in VASP, 2 runs (304 atoms): 14,951 to 24,141 s each on 32 vCPUs (AMD EPYC).", "r²SCAN+rVV10 single point of a capacitor with spin in VASP, with no result as it passed its time limit: 28,804 s on 32 vCPUs (AMD EPYC).", "TASK single point of a capacitor in VASP, 2 runs (304 atoms): 5,632 to 6,010 s each on 32 vCPUs (AMD EPYC).", "r²SCAN+rVV10 band edges and Berry phase of a crystal that repeats the film's middle in VASP, 2 runs (12 atoms): 72 to 77 s each on 32 vCPUs (Intel Xeon)."]}